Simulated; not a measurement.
{"formula": "LaY3Bi4", "space_group": "Cmmm", "property": "optical response and colour of a metal", "method": {"name": "r²SCAN+rVV10", "program": "dft", "known_error": "In our tests on 21 metals, its reflectance near 633 nm missed the measured one by 4 percentage points in the median, but by 19 to 28 in copper, TiN and AuAl₂, and in an earlier test by 38 in VN."}, "notes": ["The spectrum is that of independent particles, without local fields or spin–orbit coupling. The free electrons' damping isn't calculated, but taken as 0.1 eV. The transitions between bands are smeared by 0.1 eV, and their lifetimes, which would smooth peaks and dips, are left out.", "A reflectance is a flat surface's at normal incidence, and the colour is that of its mirror reflection in daylight. They and ε are means over polarisations. The film is free-standing and has that mean ε, and the sunlight is AM1.5G. The sphere is far smaller than the wavelength, and a value for a range is a mean over photon energy. The dip is the lowest clear local minimum from 390 to 750 nm, and its place is only rough.", "r²SCAN+rVV10 misplaces the f levels of La, so the transitions from or to them are unreliable.", "The lowest plasmon is taken as the first energy at which ε₁ rises through zero with an ε₂ under 2, or under 5 if that zero is sharp. The strongest peak of energy loss can lie far higher. Over 8 eV ε₁ often grazes zero, so the plasmon can be many eV wide, and another zero could have counted. Its energy hasn't been tested against measurement."], "structure": {"cell": {"a": 9.017, "b": 12.757, "c": 4.514}, "sites": [["La", "2a", 0, 0, 0], ["Y", "2b", 0.5, 0, 0], ["Y", "4f", 0.25, 0.25, 0.5], ["Bi", "4h", 0.2586, 0, 0.5], ["Bi", "4i", 0, 0.2544, 0]], "relaxed_in": "r²SCAN+rVV10", "starting_structure": "a calculated one from the Alexandria database"}, "values": {"unscreened_plasma_energy_of_free_electrons_eV": 1.83, "polarisation_of_plasmon_and_onset": "none, as they are those of the mean ε", "lowest_plasmon_eV": 12.85, "interband_onset_eV": null, "reflectance_percent": {"450 nm": 41, "550 nm": 40, "633 nm": 41, "650 nm": 40}, "permittivity_at_633_nm": {"ε1": 10, "ε2": 13}, "dip_in_reflectance": {"wavelength_nm": 490, "reflectance_percent": 40}, "interband_ε2": {"0.5 eV": 2.8, "0.75 eV": 1.8, "1 eV": 12, "1.25 eV": 16, "1.5 eV": 14, "2 eV": 13, "3 eV": 13, "5 eV": 8.6}, "colour_CIELAB": {"L*": 70, "a*": 0, "b*": 0, "C*": 1}, "sunlight_absorbed_by_an_opaque_piece_percent": 59, "daylight_through_a_10_nm_film_percent": 32, "width_of_hyperbolic_range_eV": 0.0, "absorption_of_a_small_sphere_in_water_um2_per_um3": {"400 to 700 nm": 11, "700 to 1350 nm": 4.2}, "mean_interband_ε2_from_800_to_2500_nm": 9.4}, "ground_state": {"method": "r²SCAN+rVV10", "program": "dft", "energy_above_hull_meV_per_atom": 11, "magnetic_order": "none"}, "notes_on_the_results": {"notes": ["The free electrons' plasma energy is 1.83 eV (1.8 along a, 1.9 along b and 1.8 along c). The mean ε₁ first rises through zero at 0.46 eV, but with an ε₂ of 6.9 that is too damped to count as a plasmon. The lowest zero that is sharp, or has little loss, is the plasmon at 12.85 eV.", "Up to 8 eV, the mean ε₂ of the transitions between bands has a local peak of 16 at 1.2 eV. It is already over 1 at 0.3 eV, the lowest energy that is looked at, so no onset is given. A clear window, in which it stays under 1 just above the plasmon, is looked for only where the plasmon lies under 5 eV.", "The absorption of a small sphere of it in water has no strong, clear peak between 0.5 and 5 eV, but rises to 60 μm² per μm³ by 5 eV. The sphere's plasmon needs ε₁ near −3.5 and a small ε₂.", "From 4.06 eV to 4.17 eV, ε₁ is negative for one polarisation and positive for another, and that is the widest of several such stretches. But to count as hyperbolic it has to be larger in size than ε₂ in both, and no such range is 0.05 eV wide. Within that stretch it comes nearest at 4.12 eV, where ε is 0.22 + 12i along a, 1.1 + 11i along b and −0.17 + 12i along c.", "The remaining notes are on the crystal's structure and ground state.", "Spin–orbit coupling takes the ground state's density of states at the Fermi level from 0.11 to 0.15 per eV per atom."]}, "run_times": {"this_property": ["r²SCAN+rVV10 single point with independent-particle optics (8 atoms, 240 k-points, 120-point k-mesh for the optics, 150 bands, k·p interpolation between the k-points): 90 s on 4 vCPUs (AMD EPYC)."]}}